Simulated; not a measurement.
{"step": "SiClF* → SiF* + Cl*", "face": "CsCl-type RuSi(110)", "about": "Part of a network of reactions for the thermal atomic layer deposition of RuSi on itself. The slab was cut from the crystal at rev-vdW-DF2's lattice (a = 2.931 Å), and is 6.3 Å thick, with its lowest 50% of atoms held and Ru and Si outermost. In rev-vdW-DF2 it had the lowest surface energy of 8 endings of 5 low-index faces that aren't polar, each in its smallest cell, at chemical potentials midway between those of the film's equilibria with its two neighbouring solids. In rev-vdW-DF2's tests of this slab with Cl, CO and an adatom, a finer k-mesh than the energies' moved an energy of adsorption by up to 0.03 eV (1.5%), a wider cell (where the site was the same) by 0.02 eV (1.1%), and more held layers by 0.04 eV (2.2%), where the percentages are of those energies' mean size. The film is taken to be this form of the crystal, though it may grow in another, or be amorphous.", "method": "Plane-wave PAW DFT in our DFT code. rev-vdW-DF2 made the structures and vibrations, from starts that learned potentials proposed, and r²SCAN+rVV10, optB88-vdW and RPBE are single points on those structures. optB88-vdW is close kin to rev-vdW-DF2, so their agreement shows little, and RPBE has no dispersion, so it binds large fragments too weakly. A star marks what is adsorbed. Each fragment is alone in its cell on a clean face, where a film that grows is crowded and rough. Energies are electronic, with no zero-point energy unless they say so. The slab is Ru32Si32, with its lowest 32 atoms held, in a cell of 0.97 nm² by 22.5 Å, with a dipole correction. Its k-mesh is 2×2 shifted for structures and 3×3 for energies, which are extrapolated from a Gaussian smearing of 0.2 eV. Each energy had a search for lower electronic states. rev-vdW-DF2's also tested for a magnet, and the other methods have spin only where it found one. Wavenumbers are with the slab held still, so by the reduced mass the stretch of a bond to one of its atoms is too low, by up to about half where that atom is much the lighter. Reactants and products are each at their lowest found, and apart, from runs that aren't among those timed here. Atoms count as bonded within 1.22 times the sum of their covalent radii plus 0.1 Å, and hollows of different stacking aren't told apart.", "search": "The learned potential PET-MAD began 18 scans and 40 guesses with the bonds half made, and refined the lowest, which it also tried at 24 other places. Another learned potential climbed from 32 copies of the lowest tops. DFT tried 1 of the lowest paths, and a lower one may exist. Moves between sites and conformers are taken to be faster than the step. One calculator jumped between all these structures, which is the likely cause of any warning on its trajectory's energy.", "known_errors": ["Against 15 barriers of small molecules on Ru, Rh, Ir and NiAl, derived from measurements (three are those of functionals that match molecular beams, one of them RPBE), the mean absolute error was 0.41 eV (46% of the mean size) in rev-vdW-DF2, 0.50 (55%) in r²SCAN+rVV10, 0.35 (39%) in optB88-vdW and 0.16 (18%) in RPBE. On average rev-vdW-DF2 put the 7 from the gas 0.56 eV (77%) too low, the 5 splittings on the surface 0.29 eV (31%) too low and the 3 recombinations 0.28 eV (22%) too high. In rev-vdW-DF2, 29 differences between them of over 0.2 eV (0.87 on average) were 58% off, and 86% had the right sign. So rev-vdW-DF2 missed our pass mark (0.2 eV and 25%, with differences under 50% off and 85% right in sign). RPBE met it. Trends between faces are barely tested. No measured case had a halogen, a precursor or a large ligand, or was on Mo or a silicide.", "A random 162 steps were searched again on PET-MAD alone, about three times as hard and from another seed. In rev-vdW-DF2 its top was over 0.1 eV lower (about 14% of a typical barrier) in 24, and that much higher in 11. Only 10 of the lower ones were converged saddles that lead to the products, and those were at most 0.5 eV lower.", "As a test of the program alone, VASP made r²SCAN+rVV10 single points on the same structures for 1099 steps of smaller fragments without spin. Its barriers differed from our DFT code's by a mean 0.004 eV (0.6% of their mean size), and by at most 0.03."], "outcome": "The top is a saddle that was converged on DFT's forces, with a negative curvature along its mode. DFT relaxations from its two sides gave the structures before and after it. Those could stop at 0.05 eV/Å, so either may be a shelf and no true minimum.", "top_above_the_reactants_eV": {"rev-vdW-DF2": 0.6, "r²SCAN+rVV10": 0.64, "optB88-vdW": 0.64, "RPBE": 0.75, "range": "0.15 eV, 23% of their mean size (0.04 eV without RPBE)"}, "reaction_energy_eV": {"rev-vdW-DF2": 0.48, "r²SCAN+rVV10": 0.51, "optB88-vdW": 0.56, "RPBE": 0.65, "range": "0.17 eV, 31% of their mean size (0.08 eV without RPBE)", "signs": "agree"}, "rates": {"about": "By transition-state theory, at kT/h over the highest in free energy of the top and the two sides, with no tunnelling, diffusion or count of equivalent paths. Where two fragments meet, a constant is per site, and is to be multiplied by both coverages. The adsorbate's atoms vibrate harmonically on a rigid slab, with imaginary modes and those under 50 cm⁻¹ raised to that, which understates the entropy of what is loosely bound.", "°C": [200, 300, 400], "forward": {"rev-vdW-DF2_zero_point_change_to_the_top_eV": -0.02, "rev-vdW-DF2_prefactor_over_the_top_at_300_°C_per_s": "2.5e+12", "log10_rate_constant_per_s": {"rev-vdW-DF2": [6.2, 7.3, 8.1], "r²SCAN+rVV10": [5.7, 6.9, 7.7], "optB88-vdW": [5.8, 7.0, 7.8], "RPBE": [4.6, 6.0, 7.0], "range": [1.6, 1.3, 1.1], "range_without_RPBE": [0.5, 0.4, 0.4]}}, "backward": {"rev-vdW-DF2_zero_point_change_to_the_top_eV": 0.0, "rev-vdW-DF2_prefactor_over_the_top_at_300_°C_per_s": "1.1e+12", "log10_rate_constant_per_s": {"rev-vdW-DF2": [10.9, 11.1, 11.2], "r²SCAN+rVV10": [10.7, 10.9, 11.1], "optB88-vdW": [11.3, 11.4, 11.5], "RPBE": [11.1, 11.2, 11.4], "range": [0.6, 0.5, 0.4], "range_without_RPBE": [0.6, 0.5, 0.4]}}}, "in_rev-vdW-DF2": {"apart": {"SiClF*": "Si to 2 Ru and 2 Si", "Cl*": "Cl to 2 Ru", "SiF*": "Si to 2 Ru and 2 Si"}, "along_the_path": {"before": {"eV_against_the_top_on_the_structures_mesh": -0.58, "parting_Si2–Cl3_Å": 2.08, "bonded": "Si to 2 Ru and 2 Si"}, "top": {"eV_against_the_top_on_the_structures_mesh": 0.0, "parting_Si2–Cl3_Å": 2.62, "bonded": "Si to 2 Ru and 1 Si; Cl to 1 Ru"}, "after": {"eV_against_the_top_on_the_structures_mesh": -0.06, "parting_Si2–Cl3_Å": 3.44, "bonded": "Si to 2 Ru and 2 Si; Cl to 1 Ru"}}, "at_the_top": {"bonds_to_the_slab_Å": {"Si2–Ru(s)": [2.32, 2.4], "Si2–Si(s)": [2.61], "Cl3–Ru(s)": [2.66]}, "own_bonds_Å": {"F1–Si2": 1.6, "Si2–Cl3": 2.62}, "bader_charge_e": -0.03, "bader_charges_e": {"F1": -0.85, "Si2": 1.36, "Cl3": -0.54}, "work_function_eV": {"clean": 5.14, "with_it": 5.48}, "d_band_centre_of_the_bonded_atoms_when_clean_eV": -1.33, "largest_move_of_a_slab_atom_Å": 0.25, "wavenumbers_cm-1": "66i 75 95 106 157 212 238 279 870", "structure_Å": "F1 0.00 0.00 3.32; Si2 0.22 -0.24 1.76; Cl3 1.94 -2.15 2.27; Si(s) 1.74 -1.00 -0.22; Ru(s) -0.95 -1.03 -0.09; Ru(s) 0.79 1.29 -0.01; Ru(s) 2.47 -3.34 -0.05"}}, "run_times": ["a search for a fragment's poses with the learned potential PET-MAD (67 atoms): 550 s on 16 vCPUs (Intel Xeon).", "a search for a step's saddles with the learned potential PET-MAD (67 atoms): 419 s on 16 vCPUs (AMD EPYC).", "rev-vdW-DF2 search for a saddle and its ends in our DFT code, with the learned potential PET-MAD choosing the steps (67 atoms): 539 s on 16 vCPUs (Intel Xeon).", "rev-vdW-DF2 relaxation of a slab in our DFT code (64 atoms): 22 s on 16 vCPUs (AMD EPYC).", "rev-vdW-DF2 single point on a slab in our DFT code, with a search for lower electronic states, 3 runs (64 to 67 atoms): 13 to 159 s each on 16 vCPUs (AMD EPYC).", "r²SCAN+rVV10 single point on a slab in our DFT code, with a search for lower electronic states, 2 runs (64 to 67 atoms): 57 to 251 s each on 16 vCPUs (AMD EPYC, Intel Xeon).", "optB88-vdW single point on a slab in our DFT code, with a search for lower electronic states, 2 runs (64 to 67 atoms): 24 to 25 s each on 16 vCPUs (AMD EPYC).", "RPBE single point on a slab in our DFT code, with a search for lower electronic states, 2 runs (64 to 67 atoms): 15 to 78 s each on 16 vCPUs (AMD EPYC, Intel Xeon).", "searches for saddles and their ends with a learned potential, and not DFT (67 atoms): 14 s on one shared H100.", "rev-vdW-DF2 force constants of an adsorbate by finite differences in our DFT code (67 atoms): 221 s on 16 vCPUs (Intel Xeon)."]}